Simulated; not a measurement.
{"step": "CoCp(CO)2* → Co(CO)2* + (Cp)*", "covered_by": "CH3*, 8 in the cell, or 5.1 a nm²", "abbreviations": {"Cp": "cyclopentadienyl, C5H5"}, "face": "CoSi(100)", "about": "Part of a network of reactions for the thermal atomic layer deposition of CoSi on itself. The slab was cut from the crystal at rev-vdW-DF2's lattice (a = 4.419 Å), and is 7.5 Å thick, with its lowest 50% of atoms held and Co and Si outermost. In rev-vdW-DF2 it had the lowest surface energy, by only 1 to 3%, of 29 endings of 6 low-index faces that aren't polar, each in its smallest cell, at chemical potentials midway between those of the film's equilibria with its two neighbouring solids. In rev-vdW-DF2's tests of this slab with Cl, CO and an adatom, a finer k-mesh than the energies' moved an energy of adsorption by up to 0.008 eV (0.5%), a wider cell (where the site was the same) by 0.005 eV (0.3%), and more held layers by 0.01 eV (0.7%), where the percentages are of those energies' mean size. The clean slab has no moment in rev-vdW-DF2, but r²SCAN+rVV10 has a magnetic state that is 20 meV an atom lower, which isn't used.", "method": "Plane-wave PAW DFT in our DFT code. rev-vdW-DF2 made the structures and vibrations, from starts that learned potentials proposed, and r²SCAN+rVV10, optB88-vdW and RPBE are single points on those structures. optB88-vdW is close kin to rev-vdW-DF2, so their agreement shows little. RPBE has no dispersion, so it binds large fragments too weakly, to the slab and to each other. A star marks what is adsorbed. Energies are electronic, with no zero-point energy unless they say so. PET-MAD ran with D3 dispersion. The slab is Co64Si64, with its lowest 64 atoms held, in a cell of 1.56 nm² by 25 Å, with a dipole correction. Its k-mesh is 2×2 shifted for structures and 2×2 shifted for energies, which are extrapolated from a Gaussian smearing of 0.2 eV. Each energy had a search for lower electronic states. rev-vdW-DF2's also tested for a magnet, and the other methods have spin only where it found one. In a bond or a structure the slab's atoms are marked (s) and the layer's (l), and z is from the slab's highest atom under the layer alone. Atoms count as bonded within 1.22 times the sum of their covalent radii plus 0.1 Å, and hollows of different stacking aren't told apart. Wavenumbers are with the slab held still, so by the reduced mass the stretch of a bond to one of its atoms is too low, by up to about half where that atom is much the lighter. The layer is held still too, so the stretch of a heavy atom's bond to one of its light atoms can be several times too low. The layer's copies are spectators, and whatever the equation names is added to them. Every structure has that same count, which stay whole on the slab but are arranged anew, and its energy is taken against the layer alone, as its own search arranged it, which needn't be the lowest way. What is added can squeeze the spectators into the rest of a small cell, which can cost more than on a wide face at this coverage. Only a metal atom that is added, bare or in a complex, may bond to spectators, and not if one of its ligands is their like. Any other bond to one counts as another species, and so as another step. Whether such a layer would form, or last at a process's temperature, isn't tested here. Each reactant and product is at its lowest found, in a cell of its own with the whole layer. But CoCp(CO)2* was sought by landing the free molecule, so a lower form may lie behind a barrier. A path may pass through such a form, and the values still count from the given one.", "the_layer_alone_in_rev-vdW-DF2": {"copies_by_their_bonds": {"C to 1 Co and 1 Si; H to 1 Co": 8}}, "search": "The learned potential PET-MAD began 32 scans, tried tops in 80 further arrangements of the spectators, and refined the lowest. DFT tried 3 of its lowest paths, and a lower one may exist. Moves between sites, of the spectators too, are taken to be faster than the step.", "known_errors": ["Against 15 barriers of small molecules on Ru, Rh, Ir and NiAl, derived from measurements (three are those of functionals that match molecular beams, one of them RPBE), the mean absolute error was 0.41 eV (46% of the mean size) in rev-vdW-DF2, 0.50 (55%) in r²SCAN+rVV10, 0.35 (39%) in optB88-vdW and 0.16 (18%) in RPBE. On average rev-vdW-DF2 put the 7 from the gas 0.56 eV (77%) too low, the 5 splittings on the surface 0.29 eV (31%) too low and the 3 recombinations 0.28 eV (22%) too high. In rev-vdW-DF2, 29 differences between them of over 0.2 eV (0.87 on average) were 58% off, and 86% had the right sign. So rev-vdW-DF2 missed our pass mark (0.2 eV and 25%, with differences under 50% off and 85% right in sign). RPBE met it. Trends between faces are barely tested. No measured case had a halogen, a precursor or a large ligand, or was on Mo or a silicide.", "In all 26 whole reactions that were checked against tabulated enthalpies (of metal halides, carbonyls and RuO₄), all four methods put the way from the gaseous precursor to the film too far uphill, by a mean 1.6 to 1.9 eV a molecule (47% to 57% of the mean size). Their spread doesn't show this error, and how it's shared among the steps is unknown.", "That check is of clean faces. Among spectators only two values were checked, water's binding among O on Ru and CO's barrier to burning among O on Rh (with 0.44 of a layer, against the measured 0.5), and the mean absolute error was 0.18 eV (20% of the mean size) in rev-vdW-DF2, 0.33 (37%) in r²SCAN+rVV10, 0.18 (21%) in optB88-vdW and 0.27 (30%) in RPBE. These are too few for a pass.", "A lower arrangement may exist. A fragment that is no step's reactant has seldom had such a start.", "Of 161 random states and tops on covered faces, a search twice as long from another seed found one lower by over 0.1 eV for 29 (18%), by 1.12 eV at most, and only a higher one for 25. It found one for 1 of the 2 that had none.", "In 14 random cases with no spin in the narrower cells, VASP's r²SCAN+rVV10 gave the saddles' heights over their two ends within 0.008 eV of this program's on average (1.0% of their mean size), and 0.04 eV at worst."], "outcome": "The top is a saddle that was converged on DFT's forces, with a negative curvature along its mode. DFT relaxations from its two sides gave the structures before and after it. Those could stop at 0.05 eV/Å, so either may be a shelf and no true minimum. It's the highest point of a path of several stages, not all of which DFT followed.", "top_above_the_reactants_eV": {"covered": {"rev-vdW-DF2": 1.23, "r²SCAN+rVV10": 1.49, "optB88-vdW": 1.25, "RPBE": 1.22, "range": "0.27 eV, 21% of their mean size (0.26 eV without RPBE)"}}, "top_above_the_free_molecule_eV": {"covered": {"rev-vdW-DF2": -0.53, "r²SCAN+rVV10": -0.38, "optB88-vdW": -0.75, "RPBE": 1.46, "range": "2.21 eV, 283% of their mean size (0.37 eV without RPBE)", "signs": "differ, but only by RPBE's"}}, "entrance": "PET-MAD pressed the molecule through the layer onto the slab and lifted it off in several ways, and DFT relaxed only the highest point of the lowest one or two, with the height of its centre held and springs that keep its bonds from stretching far, which can raise it. A point whose layer then moved by over 0.8 Å is passed over, so the easiest way in may be lower. It lay 3.9 Å from the slab, and at -0.02 eV against the free molecule in rev-vdW-DF2. So no clear barrier over the gas was seen, but the potential may hide one further in. The layer moved by up to 0.6 Å in that relaxation, so a point further in may lie higher.", "rates": {"about": "By transition-state theory, at kT/h over the highest in free energy of the top and the two sides, with no tunnelling, diffusion or count of equivalent paths. Where two fragments meet, a constant is per site, and is to be multiplied by both coverages. The adsorbate's atoms vibrate harmonically on a rigid slab, with imaginary modes and those under 50 cm⁻¹ raised to that, which understates the entropy of what is loosely bound. They leave out the layer's own vibrations and the entropy of its arrangements. The products apart have no energy here, so no rise to them is counted.", "°C": [200, 300, 400], "forward": {"rev-vdW-DF2_zero_point_change_to_the_top_eV": -0.12, "rev-vdW-DF2_prefactor_over_the_top_at_300_°C_per_s": "2.0e+13", "log10_rate_constant_per_s": {"rev-vdW-DF2": [1.4, 3.6, 5.1], "r²SCAN+rVV10": [-1.4, 1.2, 3.1], "optB88-vdW": [1.2, 3.4, 4.9], "RPBE": [1.5, 3.6, 5.1], "range": [2.9, 2.4, 2.0], "range_without_RPBE": [2.8, 2.4, 2.0]}}, "from_the_gas": {"about": "Of an ideal gas that is trapped at every collision, and then either leaves or takes this step, on 15 sites a nm². It assumes a free way to where the path begins, which may be a ready hole in the layer, so the real chance may be orders of magnitude lower.", "collisions_per_site_and_s_at_10_Pa": [6000.0, 5500.0, 5000.0], "log10_chance_per_collision_if_the_way_in_is_free": {"rev-vdW-DF2": [-0.1, -0.6, -1.2], "r²SCAN+rVV10": [-1.2, -1.9, -2.3], "optB88-vdW": [0.0, 0.0, -0.1], "RPBE": [-20.8, -18.0, -16.1], "range": [20.8, 18.0, 16.0], "range_without_RPBE": [1.2, 1.9, 2.2]}}}, "in_rev-vdW-DF2": {"apart": {"CoCp(CO)2*": "Co to 1 Co and 1 Si; C to 1 Co"}, "along_the_path": {"before": {"eV_against_the_top_on_the_structures_mesh": -0.67, "parting_Co1–C8_Å": 2.19, "bonded": "Co to 1 Co and 2 Si; C to 1 Co and 1 Si; H to 1 Co; C to 1 Co"}, "top": {"eV_against_the_top_on_the_structures_mesh": 0.0, "parting_Co1–C8_Å": 3.41, "bonded": "Co to 1 Co and 3 Si; C to 1 Co and 1 Si; H to 1 Co; C to 1 Co"}, "after": {"eV_against_the_top_on_the_structures_mesh": -0.31, "parting_Co1–C8_Å": 4.03, "bonded": "Co to 1 Co and 2 Si; C to 1 Co and 1 Si; H to 1 Co; C to 1 Co"}}, "at_the_top": {"bonds_to_the_slab_Å": {"Co1–Si(s)": [2.23, 2.65, 2.78], "Co1–Co(s)": [2.38], "C6–Si(s)": [2.08], "C6–Co(s)": [2.15], "H7–Co(s)": [1.69], "C12–Co(s)": [1.93]}, "own_bonds_Å": {"C2–C4": 1.37, "C4–C6": 1.47, "C6–H7": 1.17, "C6–C8": 1.48, "C2–C10": 1.44, "C8–C10": 1.37, "Co1–C12": 1.83, "C12–O13": 1.19, "Co1–C14": 1.75, "C14–O15": 1.16}, "bader_charge_e": -1.01, "bader_charges_e": {"Co1": 0.21, "C2": -0.02, "C4": -0.05, "C6": -0.52, "C8": -0.07, "C10": -0.03, "C12": 0.7, "O13": -1.11, "C14": 0.84, "O15": -1.14}, "work_function_eV": {"the_layer_alone": 3.96, "with_it": 4.68}, "wavenumbers_cm-1": "50i 52 62 85 92 126 129 154 161 188 195 213 240 323 426 436 439 507 539 544 595 678 717 782 802 829 870 899 944 1024 1058 1095 1129 1263 1298 1369 1428 1514 1772 1939 2242 3106 3117 3129 3147", "to_the_nearest_spectators_Å": ["H5–H(l) 2.27", "O13–H(l) 2.38", "H7–C(l) 2.47"], "structure_Å": "Co1 0.00 0.00 1.25; C2 3.20 -0.25 3.77; H3 3.31 0.44 4.60; C4 3.87 -0.19 2.58; H5 4.64 0.53 2.29; C6 3.42 -1.30 1.72; H7 4.35 -1.99 1.52; C8 2.42 -2.02 2.54; H9 1.88 -2.90 2.20; C10 2.30 -1.37 3.74; H11 1.61 -1.64 4.54; C12 1.05 1.40 1.77; O13 1.44 2.09 2.65; C14 -0.74 -0.50 2.75; O15 -1.24 -0.75 3.77; Si(s) -0.36 -0.14 -0.94; Si(s) -0.85 2.36 0.06; Si(s) 2.27 -0.73 0.09; Co(s) 1.35 1.40 -0.13; Co(s) 4.38 -1.76 -0.15; H(l) 3.90 2.66 2.07; H(l) -0.49 3.44 2.28; C(l) 5.01 -4.32 1.98"}}, "notes": ["On the clean face's lowest proposed path DFT found no saddle, as it only rises towards the products, so there is no top to compare.", "In RPBE the reactant lies above the free molecule at this structure, so barriers and rates from that state mean little there."], "run_times": ["a search for a fragment's layers with the learned potential PET-MAD (224 atoms): 8,632 s on 16 vCPUs (AMD EPYC).", "anneals by molecular dynamics, and relaxations with a learned potential, and not DFT (160 atoms): 104 s on one shared H100.", "relaxations with a learned potential, and not DFT (160 atoms): 1 s on one shared H100.", "rev-vdW-DF2 relaxation of a slab in our DFT code, 4 runs (160 atoms): 235 to 593 s each on 16 vCPUs (Intel Xeon).", "rev-vdW-DF2 single point on a slab in our DFT code, with a search for lower electronic states, 3 runs (160 to 175 atoms): 53 to 5,183 s each on 16 vCPUs (AMD EPYC, Intel Xeon).", "a search for a fragment's poses with the learned potential PET-MAD (143 atoms): 3,022 s on 16 vCPUs (AMD EPYC).", "a search for a step's saddles with the learned potential PET-MAD, 2 runs (143 to 175 atoms): 7,012 to 10,503 s each on 16 vCPUs (AMD EPYC).", "a search for a fragment's poses among spectators with the learned potential PET-MAD (175 atoms): 1,807 s on 16 vCPUs (AMD EPYC).", "rev-vdW-DF2 search for a saddle and its ends in our DFT code, with the learned potential PET-MAD choosing the steps (175 atoms): 1,938 s on 16 vCPUs (AMD EPYC).", "r²SCAN+rVV10 single point on a slab in our DFT code, with a search for lower electronic states, 2 runs (160 to 175 atoms): 209 to 225 s each on 16 vCPUs (AMD EPYC).", "optB88-vdW single point on a slab in our DFT code, with a search for lower electronic states, 2 runs (160 to 175 atoms): 102 to 139 s each on 16 vCPUs (Intel Xeon).", "RPBE single point on a slab in our DFT code, with a search for lower electronic states, 2 runs (160 to 175 atoms): 54 to 97 s each on 16 vCPUs (Intel Xeon).", "rev-vdW-DF2 force constants of an adsorbate by finite differences in our DFT code, 3 runs (175 atoms): 893 to 2,218 s each on 16 vCPUs (AMD EPYC, Intel Xeon)."]}